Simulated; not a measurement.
{"formula": "ZnNi3B4O10", "space_group": "P1", "property": "effective masses", "method": {"name": "r²SCAN+U without spin–orbit coupling or phonons, as the bare bands' conductivity masses, averaged over each edge's carriers at 300 K", "program": "The DFT code and BoltzTraP2 26.3.1"}, "notes": ["A carrier's mass is the harmonic mean over directions.", "The distance to the next band is the least at one k-point, among the states within 0.1 eV of the edge.", "The moments are held in their order, which a real crystal may have lost at 300 K. Another order, even of nearly the same energy, can halve or double a heavy mass.", "Values are capped at 50 mₑ. A heavier mass is only rough, and the interpolation's noise can make it far too light.", "These masses can depend strongly on the U, and with the same U two codes differed by a quarter in one of our tests. Real carriers in such a crystal may hop as small polarons, which are left out.", "The remaining notes are on the crystal's structure and ground state.", "In our tests on oxides of divalent Mn or Ni, the gap in r²SCAN with a U was mostly too narrow, by up to 1.8 eV.", "r²SCAN+U can choose the wrong magnetic order, or give one to a crystal that really has none."], "caution": "Some of these results are doubtful; see the notes after them.", "values": {"electron_mass_mₑ": 14, "electron_masses_by_direction_mₑ": {"along a": 5.0, "at 3° from [011]": "over 50", "at 22° from b": "over 50"}, "electron_density_of_states_mass_mₑ": 15, "effective_density_of_conduction_states_at_300_K_per_cm3": 1.5e+21, "distance_to_the_next_conduction_band_of_its_spin_eV": 0.01, "hole_mass_mₑ": 22, "hole_masses_by_direction_mₑ": {"at 8° from a": 15, "at 24° from [011]": 20, "at 5° from [11−1]": 45}, "hole_density_of_states_mass_mₑ": 16, "effective_density_of_valence_states_at_300_K_per_cm3": 1.5e+21, "distance_to_the_next_valence_band_of_its_spin_eV": 0.02}, "structure": {"cell": {"a": 3.104, "b": 6.178, "c": 9.135, "alpha": 104.26, "beta": 90.3, "gamma": 91.89}, "sites": [["Zn", "1a", -0.0001, 0.0019, 0.0042], ["Ni", "1a", 0.4613, 0.4207, 0.7079], ["Ni", "1a", 0.4926, 0.8372, 0.2565], ["Ni", "1a", 0.9731, 0.5947, 0.463], ["B", "1a", 0.0375, 0.5332, 0.0013], ["B", "1a", 0.0661, 0.0933, 0.5276], ["B", "1a", 0.3982, 0.3371, 0.1936], ["B", "1a", 0.4319, 0.8964, 0.7175], ["O", "1a", 0.1785, 0.3574, 0.0609], ["O", "1a", 0.2888, 0.0722, 0.6592], ["O", "1a", 0.4732, 0.5239, 0.3087], ["O", "1a", 0.478, 0.6918, 0.62], ["O", "1a", 0.5034, 0.9413, 0.8668], ["O", "1a", 0.5103, 0.1258, 0.186], ["O", "1a", 0.9589, 0.3081, 0.5393], ["O", "1a", 0.9648, 0.4923, 0.852], ["O", "1a", 0.9923, 0.7384, 0.1008], ["O", "1a", 0.9886, 0.9094, 0.4124]], "relaxed_in": "r²SCAN+U (U = 2.4 eV on Ni)", "starting_structure": "a calculated one from the Materials Project"}, "ground_state": {"method": "r²SCAN+U", "program": "dft", "energy_above_hull_meV_per_atom": 19, "magnetic_order": "antiferromagnetic"}, "notes_on_the_results": {"notes": ["Electrons: 4.95 mₑ along a, 120 at 3° from [011] and 870 at 22° from b, with a harmonic mean of 14.2. Their density-of-states mass, with all bands and valleys, is 15.1 mₑ. At the edge's own wavevector, the next band of its spin lies 0.07 eV higher. Among the states within 0.1 eV of the edge, that vertical distance falls to about 0.01 eV.", "The magnetic cell is twice as large as the crystal's primitive cell. That folds the bands, so the next band can be the same one, brought from another wavevector."], "on_the_method": {"known_error": "We have no test on magnets or on bands as narrow as its electrons' and holes', whose masses depend strongly on the functional and the U, and whose real carriers often hop as small polarons."}}, "run_times": {"this_property": ["r²SCAN+U single point with band energies, 9 runs (36 atoms, 120 k-points, spin-polarised): from 45 s (bands at 28 k-points) to 2.7 min (bands at 160 k-points) on 16 vCPUs (AMD EPYC), summing to 17 min.", "BoltzTraP2, band interpolation and Boltzmann transport (36 atoms, 28 bands, 376 irreducible k-points): 16 s on 4 vCPUs (AMD EPYC).", "Together these used 4.7 vCPU-hours."]}}